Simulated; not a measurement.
{"formula": "BaYCuSe3", "space_group": "Cmcm", "property": "point defect", "of": {"defect": "Y on Ba's site"}, "method": {"name": "HSE06 supercell at one k-point, with the atoms held where r²SCAN+rVV10 left them after a search in PBEsol, and corrected for its size", "program": "VASP 6.6.1, with our DFT code for the band gap and the permittivities, and pydefect 0.10.1 for the correction"}, "notes": ["Charges from +1 to −1 were calculated, in a supercell of 60 atoms whose images lie 10.6 Å apart. There, at one mean-value k-point, away from Γ, VASP relaxed ten defect structures with PBEsol, and then, with r²SCAN+rVV10, the best at each charge that the defect held. A relaxation stops, often at its first step in the second functional, once it is predicted to gain under 4 meV more in the first or 8 meV in the second, and that gain is counted. One that runs out of steps may have up to 50 meV left. The size correction (after Kumagai and Oba) uses a static permittivity of 12.4 to 15.9 by axis.", "Only the nearest neighbours are listed, so longer bonds may be left out.", "A shallow level's depth isn't the hybrid's own, since the model takes its mass and permittivity from the study in r²SCAN.", "The remaining notes are on the crystal's structure and ground state.", "r²SCAN+rVV10 puts Cu's and Ag's filled d levels too high, so such a compound's gap is typically 0.6 to 1.1 eV too narrow, and can close."], "caution": "Some of these results are doubtful; see the notes after them.", "structure": {"cell": {"a": 4.148, "b": 13.908, "c": 10.591}, "sites": [["Ba", "4c", 0, 0.2538, 0.25], ["Y", "4a", 0, 0, 0], ["Cu", "4c", 0, 0.533, 0.25], ["Se", "4c", 0, 0.9321, 0.25], ["Se", "8f", 0, 0.3648, 0.5616]], "relaxed_in": "r²SCAN+rVV10", "starting_structure": "a calculated one from the Materials Project"}, "values": {"host_band_gap_eV": 1.78, "stable_charges": [1, 0], "further_charges_may_be_stable": true, "transition_levels": [{"charges": "+1/0", "above_valence_band_eV": 1.74, "below_conduction_band_eV": 0.04, "kind": "shallow donor"}]}, "ground_state": {"method": "r²SCAN+rVV10", "program": "our DFT code", "energy_above_hull_meV_per_atom": 0, "magnetic_order": "none"}, "notes_on_the_results": {"notes": ["VASP then ran HSE06 on two of the defect's structures and on the perfect cell, with the atoms held. Those are the states that were stable in r²SCAN or might become so, and the hybrid hasn't tested any other charge. The valence-band top is the perfect cell's highest level, moved by r²SCAN's step from its k-point to the true top, and the gap of 1.8 eV is HSE06's by our DFT code.", "As the Fermi level rises through the gap, the defect's charge goes from +1 to 0. (+1/0) is shallow: no deeper state of its electron was found, and a hydrogen-like model with a calculated band mass of 0.57 free-electron masses binds it by roughly 0.038 eV. No negative state was found to be stable in the gap.", "Counting from the valence-band top, the study from r²SCAN+rVV10's energies, in the same gap, has (+1/0) shallow, about 0.038 eV from the conduction-band bottom by a hydrogen-like model.", "At a charge of +1, it has 8 Se at 3.01 to 3.73 Å and 3 Cu at 3.47 to 4.06 Å, where Ba had 8 Se at 3.23 to 3.64 Å and 3 Cu at 3.71 to 3.88 Å.", "At a charge of −1 the extra electrons spread widely from each of the search's usual starting structures that settled in PBEsol, whose conduction band lies too low. So four distorted starting structures were relaxed again at a k-point where that band lies 0.48 eV higher. None gave a settled structure with those electrons localised in the gap. A DX centre isn't ruled out."], "on_the_method": {"known_error": "This sort of defect wasn't checked systematically, but donors' levels deeper than 0.1 eV were 0.3 eV from measured ones on average, and anion vacancies' 0.5 eV."}}, "run_times": {"this_property": ["Our DFT code, r²SCAN single point, 2 runs (12 atoms): 16 s (144 k-points) and 19 s (48 k-points) on 4 vCPUs (AMD EPYC).", "Our DFT code, r²SCAN single point with band energies, 2 runs (12 atoms, 48 k-points): 17 s (bands at 8 k-points) and 29 s (bands at 52 k-points) on 4 vCPUs (AMD EPYC).", "Our DFT code, HSE06 single point with band energies (12 atoms, 81 k-points, bands at 2 k-points): 4.0 min on 16 vCPUs (AMD EPYC).", "Our DFT code, r²SCAN single point with band energies (12 atoms, 96 k-points, bands at 4 k-points): 18 s on 4 vCPUs (AMD EPYC).", "Our DFT code, r²SCAN DFPT Γ-point phonons, permittivity and Born charges with their ground state (12 atoms, 96 k-points, further k-points of its own for the field's response): 79 s on 16 vCPUs (AMD EPYC).", "pydefect, finite-size charge corrections, 10 runs: 2 to 3 s each on 4 vCPUs (AMD EPYC), summing to 25 s.", "Its runs, timed or not, include those on the perfect crystal, and the semilocal search for the defect's structures."]}}